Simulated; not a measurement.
{"formula": "LiFeP2O7", "space_group": "C2", "property": "band gap", "method": {"name": "HSE06, without phonons or spin–orbit coupling", "program": "dft", "known_error": "In our tests on 44 magnetic insulators of 3d metals, HSE06 missed the measured gap, mostly an edge of absorption, by 0.7 eV on average, and was usually too wide."}, "notes": ["Whether the gap is direct is judged in the zone of the magnetic cell, which is twice as large as the crystal's primitive cell and folds its bands.", "Excitations within a partly filled d shell can absorb light far below this gap.", "The remaining notes are on the crystal's structure and ground state.", "r²SCAN+U can choose the wrong magnetic order, or give one to a crystal that really has none."], "structure": {"cell": {"a": 6.523, "b": 8.125, "c": 4.511, "beta": 103.65}, "sites": [["Li", "2a", 0, 0, 0], ["Fe", "2a", 0, 0.3753, 0], ["P", "4c", 0.2084, 0.7101, 0.4102], ["O", "2b", 0, 0.7753, 0.5], ["O", "4c", 0.1275, 0.1937, 0.2885], ["O", "4c", 0.1701, 0.5449, 0.2536], ["O", "4c", 0.2492, 0.8467, 0.1991]], "relaxed_in": "r²SCAN+U (U = 2.5 eV on Fe)", "starting_structure": "a calculated one from the Materials Project"}, "values": {"band_gap_eV": 4.06, "gap_type": "direct", "least_direct_gap_eV": 4.06, "sizes_of_the_largest_moments_within_atomic_spheres_μB": {"Fe": 4.08}}, "measured": ["Measured on LiFeP2O7 (P21): optical gap 2.58 eV (single crystal, absorption edge in optical transmission).", "Measured on LiFeP2O7 (P21): ordered moment 4.6 μB (for Fe, at 1.5 K)."], "ground_state": {"method": "r²SCAN+U", "program": "dft", "energy_above_hull_meV_per_atom": 0, "band_gap_eV": 2.91, "magnetic_order": "antiferromagnetic"}, "run_times": {"this_property": ["HSE06 single point with band energies (22 atoms, 30 k-points, bands at 4 k-points, spin-polarised): 44 s on 16 vCPUs (Intel Xeon)."]}}